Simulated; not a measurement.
{"material": "amorphous SiO₂/largely crystalline HfO₂ with an oxide layer of 50% Li and 50% Nb", "family": "dipole layers between amorphous silica and largely crystalline hafnia", "design": {"dopant": "Li", "codopant": "Nb", "share": 50}, "added_cations_1e14_per_cm2": {"Li": 3.63, "Nb": 3.63}, "method": "Learned potentials made this structure. NEP89 quenched the two films, and PET-MAD relaxed them, and then, with every mass set to 25 u, melted the middle of the stack at 5000 K, held it at 3200 K for 4.5 ps, cooled it to 1400 K in 9 ps and then to 100 K, and relaxed it. r²SCAN at 500 eV (PAW, Γ point, dipole correction) then relaxed it for up to 12 steps, towards 0.12 eV/Å. Atoms tagged 0 stayed where the potentials put them, and those tagged 2 moved as one body. The undoped stacks' and crystalline oxides' values were calculated beforehand in the DFT code, with the same PAW files. A threshold shift is the vacuum step of a blank, which is the same stack with a layer of HfO₂, less this stack's.", "check_against_measurements": "This method missed its check: for six elements, differences between mean shifts were 0.32 V off, where 0.25 was allowed and predicting no change gives 0.44. That supports a large change's direction, and not its size. The other quantities are unchecked. No measured shift was compared for Li. No measured shift was compared for Nb.", "limits": "There is no silicon channel, gate metal or fixed charge, and the layer was put at the interface by hand. The potentials have no explicit long-range electrostatics. PET-MAD's energies favour large dipoles more than r²SCAN's do, so it probably exaggerates differences between layers. The slab's free faces can set its gap. The melt's height is fixed by an assumed volume for each oxide, which the added thickness mostly repeats.", "note": "This is one small glass. Its step scatters from glass to glass by 0.6 to 1.2 V, depending on the layer, so only the mean of many is a prediction. A state's shares are as the DFT code divides it among the atoms, and another division would give other shares.", "zero_of_the_shifts": "The blank only adds HfO₂ to HfO₂, which should shift nothing, yet its vacuum step lies 0.26 ± 0.05 V from that of the stack with no layer, for an unknown cause. So the zero of these shifts is unsure by about that much, and those from the blank were mostly more negative than the measured ones.", "threshold_shift_of_all_cells_V": {"mean": -0.575, "standard_error": 0.079, "cells": 125, "mean_from_the_stack_with_no_layer": -0.315}, "r2SCAN": {"vacuum_step_hafnia_less_silica_eV": -0.717, "slab_gap_eV": 3.766, "highest_filled_state_shares": {"O": 0.96, "Si": 0.02, "Hf": 0.0, "Nb": 0.01, "Li": 0.01}, "lowest_empty_state_shares": {"O": 0.34, "Si": 0.01, "Hf": 0.04, "Nb": 0.6, "Li": 0.0}, "threshold_shift_V": -0.867, "largest_force_left_eV_per_angstrom": 0.245, "dopants": {"Li": {"effective_coordination_number": 2.78, "oxygen_bond_angstrom": 1.944, "share_of_its_oxygens_on_Si": 0.6, "share_of_its_oxygens_on_Hf": 0.3}, "Nb": {"effective_coordination_number": 4.45, "oxygen_bond_angstrom": 1.896, "share_of_its_oxygens_on_Si": 0.47, "share_of_its_oxygens_on_Hf": 0.42}}, "Si_O_Si_bridges": 42, "oxygens_on_one_Si": 12, "O_O_bonds": 0}, "structure_from_the_learned_potentials": {"cell_angstrom": [10.5, 10.5, 29.0], "elements": "O O Si O O O O Si O O O Si O O O Si O Si Si O O O O O O O Si O Si Si O O O Si O O Si O Si O Si O O O O Si O O Si O Si O O O O Si O O Si O O Si Si O O Si Si O Si Si O O O Hf O Hf O Hf Hf Hf Hf Hf O O O O O Hf O O O O O O O Hf O Hf O Hf O Hf O O Hf O Hf O Hf O O O Hf O O O O Hf O O O O O Hf O Hf Hf O O O Hf O Hf O O O O Hf O Hf O O O O O O Nb O Li O Li Li O O O O Li Nb O O O Nb Nb O", "tags": "01110110011110011111010011011001010100000110011000001100011110110000110111122212122222121112121122212221112212111122212212121121121111112222212111111111111111111111", "positions_angstrom": [[8.967, 6.445, 8.452], [10.077, 10.337, 13.571], [2.141, 2.739, 11.932], [5.069, 6.889, 9.886], [9.405, 0.626, 8.338], [1.628, 6.069, 14.548], [9.265, 4.752, 10.508], [9.169, 3.607, 6.583], [5.308, 5.463, 5.624], [7.038, 3.333, 15.999], [5.79, 0.503, 11.513], [9.105, 4.661, 12.092], [1.101, 7.856, 11.183], [7.286, 8.563, 8.216], [1.901, 3.538, 7.865], [1.001, 0.472, 13.241], [8.138, 10.124, 10.643], [2.061, 4.325, 9.263], [9.512, 10.237, 9.72], [2.774, 9.531, 9.966], [4.008, 9.13, 7.705], [3.624, 4.749, 9.439], [6.119, 5.39, 8.057], [0.86, 5.498, 9.125], [6.053, 8.433, 11.741], [8.529, 0.694, 15.604], [3.455, 10.267, 8.7], [4.415, 2.913, 16.119], [1.561, 9.362, 11.052], [6.698, 5.622, 6.505], [3.082, 10.198, 5.543], [0.382, 10.425, 10.515], [2.336, 0.606, 7.876], [6.884, 9.855, 11.738], [7.866, 4.524, 6.158], [0.935, 1.716, 12.244], [9.377, 0.523, 6.711], [7.292, 7.122, 6.149], [1.704, 3.716, 6.262], [3.676, 7.601, 5.409], [1.979, 0.696, 6.281], [1.957, 9.838, 12.559], [4.333, 7.729, 16.093], [3.804, 6.419, 7.589], [4.608, 0.813, 9.223], [6.198, 3.961, 12.214], [7.242, 6.564, 14.394], [8.884, 2.026, 6.259], [8.414, 7.812, 9.126], [9.402, 3.874, 8.168], [4.685, 5.792, 8.78], [0.396, 0.261, 6.134], [1.676, 3.513, 10.568], [3.422, 1.818, 11.457], [2.661, 4.949, 5.699], [9.754, 5.168, 9.073], [0.123, 4.007, 5.901], [7.417, 9.934, 13.259], [5.585, 3.704, 15.298], [7.796, 3.746, 12.382], [7.699, 7.198, 10.423], [7.172, 8.71, 6.582], [8.858, 6.477, 14.219], [5.628, 3.02, 10.972], [8.358, 9.813, 6.213], [4.127, 9.036, 6.088], [3.829, 6.07, 6.006], [2.122, 2.226, 5.705], [6.211, 6.979, 11.038], [4.85, 1.562, 10.745], [5.762, 9.239, 5.916], [9.741, 8.692, 9.184], [9.232, 4.65, 17.923], [7.591, 3.417, 18.003], [5.25, 5.288, 15.533], [3.936, 9.523, 22.056], [0.434, 5.642, 23.536], [2.183, 1.687, 23.16], [3.79, 8.656, 17.908], [7.431, 4.279, 22.066], [5.764, 5.793, 19.469], [2.184, 6.939, 23.164], [9.174, 5.69, 21.585], [7.436, 8.087, 23.591], [9.172, 0.439, 21.573], [0.434, 8.085, 23.587], [7.145, 1.763, 19.139], [0.433, 4.276, 22.062], [7.519, 4.52, 19.875], [2.054, 1.894, 17.633], [9.24, 2.15, 17.845], [5.686, 8.409, 21.775], [2.226, 4.577, 17.901], [2.183, 5.688, 21.581], [0.51, 7.115, 19.733], [0.378, 8.589, 18.233], [7.431, 2.834, 23.589], [7.433, 9.525, 22.056], [9.18, 3.163, 21.773], [9.243, 5.989, 19.472], [9.183, 8.409, 21.772], [0.432, 9.524, 22.058], [7.428, 0.392, 23.53], [0.476, 4.584, 19.84], [7.581, 8.505, 18.211], [0.364, 9.865, 19.931], [9.179, 1.688, 23.158], [5.682, 3.162, 21.775], [2.165, 0.792, 19.568], [5.685, 5.691, 21.583], [5.699, 9.474, 18.09], [6.472, 6.678, 17.594], [0.392, 3.373, 18.06], [9.572, 7.894, 14.503], [3.935, 0.389, 23.529], [2.185, 3.16, 21.77], [0.434, 2.832, 23.582], [9.15, 0.765, 19.409], [5.681, 0.44, 21.571], [3.934, 8.084, 23.587], [0.462, 1.903, 19.622], [2.184, 8.41, 21.772], [6.025, 5.572, 11.852], [5.685, 6.938, 23.169], [3.885, 4.581, 19.924], [3.833, 3.343, 17.992], [5.681, 1.685, 23.159], [2.138, 9.858, 18.228], [5.653, 4.21, 18.148], [0.425, 0.392, 23.529], [5.658, 0.41, 19.51], [7.34, 8.612, 16.038], [2.232, 5.982, 19.398], [7.456, 9.838, 19.944], [5.58, 3.516, 13.658], [0.672, 9.578, 16.294], [7.43, 5.642, 23.547], [9.182, 6.94, 23.168], [3.93, 2.832, 23.589], [3.934, 4.276, 22.063], [2.181, 0.437, 21.576], [9.544, 5.22, 14.945], [3.933, 5.642, 23.538], [4.139, 7.04, 19.192], [1.76, 1.023, 14.561], [7.445, 7.102, 19.76], [0.87, 4.438, 14.409], [10.34, 3.968, 12.815], [8.658, 2.551, 15.301], [3.902, 9.79, 19.952], [2.643, 6.692, 15.962], [0.83, 7.558, 13.129], [9.027, 6.196, 12.608], [3.625, 10.137, 16.296], [2.349, 3.674, 13.228], [4.058, 1.765, 19.247], [0.9, 7.37, 9.493], [6.037, 7.005, 15.825], [9.143, 9.846, 18.042], [2.072, 7.372, 17.74], [0.642, 3.419, 15.963], [8.606, 9.694, 14.705], [1.995, 0.376, 16.297], [9.276, 7.35, 17.909]]}, "structure_after_r2SCAN": {"cell_angstrom": [10.5, 10.5, 29.0], "elements": "O O Si O O O O Si O O O Si O O O Si O Si Si O O O O O O O Si O Si Si O O O Si O O Si O Si O Si O O O O Si O O Si O Si O O O O Si O O Si O O Si Si O O Si Si O Si Si O O O Hf O Hf O Hf Hf Hf Hf Hf O O O O O Hf O O O O O O O Hf O Hf O Hf O Hf O O Hf O Hf O Hf O O O Hf O O O O Hf O O O O O Hf O Hf Hf O O O Hf O Hf O O O O Hf O Hf O O O O O O Nb O Li O Li Li O O O O Li Nb O O O Nb Nb O", "tags": "01110110011110011111010011011001010100000110011000001100011110110000110111122212122222121112121122212221112212111122212212121121121111112222212111111111111111111111", "positions_angstrom": [[8.967, 6.445, 8.452], [10.277, 10.957, 14.059], [2.236, 2.869, 11.906], [5.071, 6.889, 9.895], [9.405, 0.626, 8.338], [2.032, 6.407, 14.381], [9.357, 4.692, 10.51], [9.169, 3.607, 6.583], [5.308, 5.463, 5.624], [7.564, 3.565, 15.888], [5.768, 0.491, 11.512], [9.252, 4.713, 12.105], [1.163, 7.919, 11.207], [7.286, 8.563, 8.216], [1.901, 3.538, 7.865], [1.212, 0.693, 13.387], [8.089, 10.134, 10.57], [2.063, 4.34, 9.247], [9.493, 10.246, 9.718], [2.747, 9.638, 10.011], [4.008, 9.13, 7.705], [3.634, 4.74, 9.426], [6.119, 5.39, 8.057], [0.86, 5.498, 9.125], [6.094, 8.443, 11.768], [8.233, 0.846, 15.65], [3.455, 10.267, 8.7], [4.944, 3.071, 16.158], [1.523, 9.447, 11.086], [6.698, 5.622, 6.505], [3.082, 10.198, 5.543], [0.316, 10.479, 10.579], [2.336, 0.606, 7.876], [6.898, 9.878, 11.717], [7.866, 4.524, 6.158], [1.071, 1.831, 12.285], [9.377, 0.523, 6.711], [7.292, 7.122, 6.149], [1.704, 3.716, 6.262], [3.676, 7.601, 5.409], [1.979, 0.696, 6.281], [1.842, 9.876, 12.643], [4.872, 7.944, 16.065], [3.804, 6.419, 7.589], [4.608, 0.813, 9.223], [6.335, 3.981, 12.186], [7.554, 6.943, 14.198], [8.884, 2.026, 6.259], [8.414, 7.812, 9.126], [9.402, 3.874, 8.168], [4.685, 5.792, 8.78], [0.396, 0.261, 6.134], [1.666, 3.525, 10.533], [3.499, 1.931, 11.434], [2.661, 4.949, 5.699], [9.754, 5.168, 9.073], [0.123, 4.007, 5.901], [7.569, 10.063, 13.169], [6.06, 3.838, 15.264], [7.93, 3.817, 12.366], [7.701, 7.199, 10.413], [7.172, 8.71, 6.582], [9.175, 6.848, 13.976], [5.758, 3.015, 10.962], [8.358, 9.813, 6.213], [4.127, 9.036, 6.088], [3.829, 6.07, 6.006], [2.122, 2.226, 5.705], [6.223, 6.991, 11.044], [4.901, 1.594, 10.726], [5.762, 9.239, 5.916], [9.745, 8.695, 9.201], [9.806, 4.943, 17.844], [8.172, 3.709, 17.887], [5.766, 5.44, 15.491], [4.545, 9.871, 21.975], [1.044, 5.99, 23.455], [2.792, 2.034, 23.078], [4.388, 8.953, 17.875], [8.041, 4.627, 21.985], [6.354, 6.072, 19.389], [2.794, 7.287, 23.083], [9.784, 6.037, 21.503], [8.046, 8.435, 23.51], [9.781, 0.786, 21.492], [1.043, 8.433, 23.506], [7.748, 2.072, 19.044], [1.043, 4.624, 21.98], [8.121, 4.831, 19.787], [2.623, 2.185, 17.548], [9.824, 2.426, 17.681], [6.296, 8.757, 21.694], [2.801, 4.868, 17.844], [2.792, 6.036, 21.5], [1.107, 7.437, 19.662], [0.976, 8.894, 18.151], [8.041, 3.182, 23.508], [8.043, 9.873, 21.975], [9.79, 3.511, 21.691], [9.835, 6.29, 19.394], [9.792, 8.757, 21.691], [1.042, 9.872, 21.977], [8.038, 0.74, 23.449], [1.061, 4.906, 19.763], [8.167, 8.773, 18.149], [0.961, 10.195, 19.836], [9.789, 2.036, 23.077], [6.291, 3.51, 21.694], [2.725, 1.107, 19.487], [6.294, 6.039, 21.502], [6.3, 9.756, 18.03], [7.053, 6.879, 17.544], [0.964, 3.685, 17.971], [9.855, 8.302, 14.09], [4.545, 0.737, 23.448], [2.795, 3.507, 21.688], [1.043, 3.18, 23.501], [9.728, 1.071, 19.292], [6.29, 0.787, 21.49], [4.544, 8.432, 23.506], [1.023, 2.224, 19.528], [2.793, 8.757, 21.691], [6.081, 5.582, 11.848], [6.295, 7.286, 23.088], [4.48, 4.894, 19.851], [4.397, 3.628, 17.976], [6.291, 2.033, 23.078], [2.755, 10.166, 18.163], [6.238, 4.46, 18.096], [1.035, 0.739, 23.448], [6.262, 0.718, 19.43], [7.87, 8.73, 16.025], [2.817, 6.294, 19.318], [8.066, 10.161, 19.86], [5.802, 3.561, 13.666], [1.366, 9.821, 16.221], [8.04, 5.99, 23.465], [9.792, 7.287, 23.087], [4.54, 3.179, 23.508], [4.543, 4.624, 21.982], [2.79, 0.784, 21.495], [9.95, 5.754, 14.872], [4.543, 5.989, 23.457], [4.73, 7.338, 19.135], [2.327, 1.217, 14.455], [8.035, 7.415, 19.695], [1.158, 4.815, 14.326], [10.439, 4.068, 12.944], [9.032, 2.468, 15.24], [4.518, 10.092, 19.872], [3.043, 7.052, 15.832], [1.206, 7.912, 13.22], [9.211, 6.292, 12.446], [4.264, 10.402, 16.22], [2.514, 3.925, 13.084], [4.634, 2.058, 19.211], [0.906, 7.37, 9.555], [6.511, 7.159, 15.776], [9.729, 10.141, 17.925], [2.662, 7.67, 17.676], [1.145, 3.81, 15.883], [8.698, 9.967, 14.672], [2.648, 0.656, 16.22], [9.876, 7.645, 17.846]]}, "run_times": ["melt and quench of 2 cells with the learned potential PET-MAD, 64 runs (164 atoms): 2,127 to 5,883 s each on 4 vCPUs (AMD EPYC, Intel Xeon).", "r²SCAN relaxation, 125 runs (164 atoms): 100 to 627 s each on 16 vCPUs (AMD EPYC, Intel Xeon).", "HSE06 single point, 4 runs (164 atoms): 667 to 823 s each on 16 vCPUs (AMD EPYC, Intel Xeon)."]}